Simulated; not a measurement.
{"formula": "Na4GeO4", "space_group": "P-1", "property": "Bader charges", "method": {"name": "r²SCAN, with Bader's analysis of the density", "program": "our DFT code", "known_error": "In our tests on over 100 crystals, our DFT code's and VASP's mean charges of an element differed by 0.01 e in the median, and by about 0.3 e at most, in perchlorates, where our DFT code's match a calculation with all the electrons."}, "notes": ["A Bader charge is not an oxidation state: in a salt it's usually smaller, and in an alloy it also counts how the atoms share the space.", "Our own script averages the atoms' charges, and gives any maximum of the density on a bond between two like atoms of a non-metal or metalloid to those atoms.", "The remaining notes are on the crystal's structure and ground state.", "The gap in r²SCAN is typically 20 to 30% too narrow, by our tests."], "structure": {"cell": {"a": 5.664, "b": 5.673, "c": 8.563, "alpha": 81.3, "beta": 71.41, "gamma": 68.08}, "sites": [["Na", "2i", 0.0197, 0.2661, 0.4353], ["Na", "2i", 0.1065, 0.7288, 0.1792], ["Na", "2i", 0.2593, 0.2432, 0.013], ["Na", "2i", 0.4483, 0.2399, 0.6038], ["Ge", "2i", 0.343, 0.721, 0.755], ["O", "2i", 0.1401, 0.5305, 0.8047], ["O", "2i", 0.2042, 0.9741, 0.6239], ["O", "2i", 0.3373, 0.4702, 0.3613], ["O", "2i", 0.3518, 0.846, 0.9273]], "relaxed_in": "r²SCAN", "starting_structure": "a calculated one from the Materials Project"}, "values": {"mean_charges_e": {"Na": 0.86, "Ge": 2.34, "O": -1.45}, "mean_basin_volumes_Å3": {"Na": 8.9, "Ge": 8.5, "O": 19.2}}, "ground_state": {"method": "r²SCAN", "program": "our DFT code", "energy_above_hull_meV_per_atom": 0, "magnetic_order": "none"}, "run_times": {"this_property": ["Our DFT code, r²SCAN single point with Bader charges (18 atoms, 168 k-points): 12 s on 16 vCPUs (AMD EPYC)."]}}